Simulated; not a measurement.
{"formula": "GeSeS", "space_group": "P2_1/c", "property": "point defect", "of": {"defect": "interstitial H"}, "method": {"name": "HSE06 supercell at one k-point, with the atoms held where r²SCAN+rVV10 left them after a search in PBEsol, and corrected for its size", "program": "VASP 6.6.1, with our DFT code for the band gap and the permittivities, and pydefect 0.10.1 for the correction", "known_error": "This sort of defect wasn't checked systematically, but donors' levels deeper than 0.1 eV were 0.3 eV from measured ones on average, and anion vacancies' 0.5 eV."}, "notes": ["Charges from +1 to −1 were calculated, in a supercell of 48 atoms whose images lie 11.5 Å apart. There, at one mean-value k-point, away from Γ, VASP relaxed eleven defect structures with PBEsol, and then, with r²SCAN+rVV10, the best at each charge that the defect held. A relaxation stops, often at its first step in the second functional, once it is predicted to gain under 4 meV more in the first or 8 meV in the second, and that gain is counted. One that runs out of steps may have up to 50 meV left. The size correction (after Kumagai and Oba) uses a static permittivity of 5.7 to 8.2 by axis.", "Only its likeliest places were calculated, so a lower one may have been missed. Only the nearest neighbours are listed, so longer bonds may be left out.", "The remaining notes are on the crystal's structure and ground state.", "The gap in r²SCAN+rVV10 is typically 20 to 30% too narrow, by our tests."], "caution": "Some of these results are doubtful; see the notes after them.", "values": {"host_band_gap_eV": 2.61, "stable_charges": [1, -1], "further_charges_may_be_stable": true, "transition_levels": [{"charges": "+1/-1", "above_valence_band_eV": 1.87, "below_conduction_band_eV": 0.74}]}, "structure": {"cell": {"a": 6.207, "b": 8.434, "c": 5.989, "beta": 99.86}, "sites": [["Ge", "4e", 0.1269, 0.1388, 0.1275], ["Se", "4e", 0.2529, 0.6076, 0.5073], ["S", "4e", 0.2533, 0.1385, 0.4985]], "relaxed_in": "r²SCAN+rVV10", "starting_structure": "a calculated one, made by putting other elements into a structure from the Materials Project or the Crystallography Open Database and relaxing it with the learned potential PET-OMat"}, "ground_state": {"method": "r²SCAN+rVV10", "program": "our DFT code", "energy_above_hull_meV_per_atom": 7, "magnetic_order": "none"}, "notes_on_the_results": {"notes": ["VASP then ran HSE06 on three of the defect's structures and on the perfect cell, with the atoms held. Those are the states that were stable in r²SCAN or might become so, and the hybrid hasn't tested any other charge. The valence-band top is the perfect cell's highest level, moved by r²SCAN's step from its k-point to the true top, and the gap of 2.6 eV is HSE06's by our DFT code.", "As the Fermi level rises through the gap, the defect's charge goes from +1 to −1. (+1/−1) lies 1.87 eV above the valence-band top and 0.74 eV below the conduction-band bottom. It takes more than one electron at once, but there the charge 0 lies 0.09 eV higher, so near that a negative U isn't shown.", "Counting from the valence-band top, the study from r²SCAN+rVV10's energies, in the same gap, has (+1/−1) at 1.75 eV.", "At a charge of +1, it has 1 S at 1.37 Å. At a charge of −1, it has 1 S at 1.39 Å.", "HSE06 often makes so wide a gap too narrow, by a few tenths of an eV or, in the widest, by over 2 eV, so levels may lie further from one edge or both than is given, and one just inside the true gap may be missed."]}, "run_times": {"this_property": ["Our DFT code, r²SCAN single point, 2 runs (12 atoms): 9 s (36 k-points) and 17 s (126 k-points) on 4 vCPUs (AMD EPYC).", "Our DFT code, r²SCAN single point with band energies, 2 runs (12 atoms, 36 k-points): 8 s (bands at 56 k-points) and 12 s (bands at 95 k-points) on 16 vCPUs (AMD EPYC).", "Our DFT code, r²SCAN single point with band energies, 3 runs (12 atoms): from 13 s (36 k-points, bands at 30 k-points) to 17 s (60 k-points, bands at 4 k-points) on 4 vCPUs (AMD EPYC), summing to 46 s.", "Our DFT code, HSE06 single point with band energies (12 atoms, 45 k-points, bands at 6 k-points): 2.6 min on 16 vCPUs (AMD EPYC).", "Our DFT code, r²SCAN DFPT Γ-point phonons, permittivity and Born charges with their ground state (12 atoms, 60 k-points, further k-points of its own for the field's response): 53 s on 16 vCPUs (AMD EPYC).", "pydefect, finite-size charge corrections, 13 runs: 2 to 3 s each on 4 vCPUs (AMD EPYC), summing to 37 s.", "Its runs, timed or not, include those on the perfect crystal, and the semilocal search for the defect's structures."]}}